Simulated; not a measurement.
{"formula": "Tl3Sc3NpSe8", "space_group": "R-3m", "property": "orbital make-up of the electronic states", "method": {"name": "r²SCAN+rVV10, with Löwdin's projections of the states", "program": "our DFT code", "known_error": "In our tests on 61 crystals, our DFT code and VASP agreed within 0.05 eV on a centre and 1 point on a share nine times in ten, but another choice of orbitals often changes a share by 10 to 60% of itself, and typically moves a centre by 0.1 eV, or by 0.3 for an early metal's d and 0.7 for a metal's p."}, "notes": ["Our DFT code projects the states on free atoms' orbitals, made orthogonal by Löwdin's method, and our own script averages over energy, so counts and shares are approximate.", "A shell's centre is the mean energy of the middle 80% of its filled states, over all its element's atoms, and its marks are the means around their 10% and 90% points. Its count includes its share of the bonds, so a formally empty shell has one too.", "Energies are from the valence-band top, and states are counted down to −12 eV, or −17 for Tl 6s, Tl 6p, Sc 3d, Np 6d and Se 4p. A shell may have gaps between its marks, so its centre is a mean and needn't be a level. Weight in a distant band can pull a mark far out, and the centre too.", "In reality the 5f states of Np are much changed by spin–orbit coupling and by correlation, which are left out, so their figures are only a rough guide.", "The shares of the highest filled and the lowest empty state are means over any states that are degenerate with them. Those within 0.3 eV can differ, since a flatter band nearby can outweigh that state.", "The rest of the states lies in shells that aren't named, such as most elements' outer s, or in no orbital, as between the atoms. Most metals' empty p shells aren't projected on, so their neighbours' counts and shares take in part of that weight.", "The d shells of Sc and Np are wide enough to take in part of the neighbours' states, so their weight in the filled states can be too high.", "These states are calculated without spin–orbit coupling, which would split Se 4p and Tl 6p, and could mix or swap the make-up of the band edges.", "The remaining notes are on the crystal's structure and ground state.", "A partly filled 5f shell has several states in r²SCAN, and a calculation can end in one that is up to 0.1 eV per atom above the lowest, with another gap and another ranking of the magnetic orders.", "The ground state's moments on neptunium are the spins alone, without the orbital moments that spin–orbit coupling brings. The real moments on neptunium, and their order, may be quite different, or they may vanish.", "r²SCAN puts the filled 5f levels of neptunium too high and the empty ones too low, so the real gap may be much wider than r²SCAN's. The ground state leaves out spin–orbit coupling, which may narrow or close its gap.", "r²SCAN+rVV10 can choose the wrong magnetic order, or give one to a crystal that really has none."], "caution": "The crystal's structure or ground state is in some doubt; see the notes after the results.", "structure": {"cell": {"a": 7.906, "c": 23.029}, "sites": [["Tl", "9d", 0.5, 0, 0.5], ["Sc", "9e", 0.5, 0, 0], ["Np", "3a", 0, 0, 0], ["Se", "6c", 0, 0, 0.2684], ["Se", "18h", 0.1611, 0.8389, 0.5998]], "relaxed_in": "r²SCAN+rVV10", "starting_structure": "a calculated one from the Alexandria database"}, "values": {"filled_shells": {"Tl 6s": {"electrons_per_atom": 1.9, "centre_eV": -4.89, "lower_mark_eV": -6.4, "upper_mark_eV": -1.5}, "Tl 6p": {"electrons_per_atom": 0.9, "centre_eV": null, "lower_mark_eV": null, "upper_mark_eV": -2.1}, "Sc 3d": {"electrons_per_atom": 1.6, "centre_eV": null, "lower_mark_eV": null, "upper_mark_eV": -1.5}, "Np 6d": {"electrons_per_atom": 2.3, "centre_eV": null, "lower_mark_eV": null, "upper_mark_eV": -1.9}, "Np 5f": {"electrons_per_atom": 3.9, "centre_eV": -1.23, "lower_mark_eV": -2.3, "upper_mark_eV": -0.9}, "Se 4p": {"electrons_per_atom": 4.6, "centre_eV": -2.62, "lower_mark_eV": -4.3, "upper_mark_eV": -1.3}}, "shares_within_0.3_eV_of_the_valence_band_top_percent": {"Se 4p": 67, "Tl 6s": 19, "Np 5f": 9, "Sc 3d": 2, "Tl 6p": 1, "the rest": 2}, "shares_within_0.3_eV_of_the_conduction_band_bottom_percent": {"Np 5f": 73, "Sc 3d": 14, "Se 4p": 9, "Tl 6p": 2, "Np 6d": 1, "the rest": 2}, "shares_of_the_highest_filled_state_percent": {"Se 4p": 67, "Tl 6s": 19, "Np 5f": 12, "the rest": 2}, "shares_of_the_lowest_empty_state_percent": {"Np 5f": 77, "Sc 3d": 14, "Se 4p": 5, "Tl 6p": 2, "the rest": 2}}, "ground_state": {"method": "r²SCAN+rVV10", "program": "our DFT code", "energy_above_hull_meV_per_atom": 18, "magnetic_order": "antiferromagnetic", "kind_of_order_is_decided_in_this_method": false}, "notes_on_the_results": {"notes": ["Part of Tl 6p lies far down, among the s bands, which pull its lower mark down to −12.8 eV, and can pull its centre too, which comes out at −5.06 eV, so neither is given as a value.", "Part of Sc 3d lies far down, among the s bands, which pull its lower mark down to −8.5 eV, and can pull its centre too, which comes out at −2.76 eV, so neither is given as a value.", "Part of Np 6d lies far down, among the s bands, which pull its lower mark down to −12.9 eV, and can pull its centre too, which comes out at −4.48 eV, so neither is given as a value.", "The remaining notes are on the crystal's structure and ground state.", "The magnetic order is undecided, since the states that were compared may fill their orbitals differently."]}, "run_times": {"this_property": ["Our DFT code, r²SCAN+rVV10 single point with density of states, 2 runs (30 atoms, 245-point k-mesh for the density of states, spin-polarised): 17 min (48 k-points) and 25 min (120 k-points) on 16 vCPUs (Intel Xeon)."]}}